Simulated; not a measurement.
{"formula": "Fe2RhPt3", "space_group": "Cmmm", "property": "electric field gradients and quadrupole couplings", "method": {"name": "r²SCAN", "program": "dft", "known_error": "These runs use the DFT code's usual PAW data, as the ground state did."}, "notes": ["The gradients are for atoms at rest. Vzz is the tensor's principal value of largest size. A site's number counts its element's sites in the structure's order.", "Spin–orbit coupling is left out, which can move the gradients at and beside Pt. In our tests it moved some heavy elements' by next to nothing, and Bi's in Bi₂Se₃ by over half.", "The gradients are those of the magnetic state, whose order, uneven filling of the orbitals or slight distortion can give a site a gradient or an asymmetry that the structure's symmetry forbids. Where it makes a site's atoms differ, the largest is given.", "The remaining notes are on the crystal's structure and ground state.", "r²SCAN puts the magnetic metals Cr, Fe and Co too low in energy beside many of their compounds, so one that has been made can seem unstable, most of all where that element is among its competing phases.", "The magnetic orders were compared without spin–orbit coupling, which is strong on Rh, and can change which is lowest.", "r²SCAN can give a metal moments that are too large, or that the real one lacks, and can choose the wrong order."], "caution": "Some of these results are doubtful; see the notes after them.", "structure": {"cell": {"a": 3.847, "b": 11.552, "c": 3.838}, "sites": [["Fe", "4i", 0, 0.3365, 0], ["Rh", "2a", 0, 0, 0], ["Pt", "2c", 0.5, 0, 0.5], ["Pt", "4j", 0, 0.1683, 0.5]], "relaxed_in": "r²SCAN", "starting_structure": "a calculated one from the Alexandria database"}, "values": {"sites": {"Fe": {"Vzz_1e21_V_per_m2": 2.0, "asymmetry": 0.23}, "Rh": {"Vzz_1e21_V_per_m2": -1.51, "asymmetry": 0.7}, "Pt1": {"Vzz_1e21_V_per_m2": -3.91, "asymmetry": 0.83, "Vzz_axis": "along a"}, "Pt2": {"Vzz_1e21_V_per_m2": -3.17, "asymmetry": 0.47, "Vzz_axis": "along b"}}}, "ground_state": {"method": "r²SCAN", "program": "dft", "energy_above_hull_meV_per_atom": 11, "magnetic_order": "ferromagnetic"}, "notes_on_the_results": {"notes": ["By Löwdin's projections in the DFT code, Pt1's d orbitals hold 8.98 electrons, and dxy + dx²−y² − (dxz + dyz)/2 − dz² is +0.07, with z along the axis of Vzz; Pt2's d orbitals hold 9.02 electrons, and dxy + dx²−y² − (dxz + dyz)/2 − dz² is +0.05, with z along the axis of Vzz. These counts move charge from anions to cations, so they compare only between sites with like neighbours, and to about 0.03 electron. A positive imbalance makes Vzz more positive, but uneven p orbitals, which aren't counted, often outweigh it.", "The gradient at Pt1 and Pt2 is what is left of large parts that cancel.", "At Fe and Rh, a coarser mesh of k-points may change the gradient by up to a quarter, or by 0.04 × 10²¹ V/m² where it is small.", "We haven't compared a gradient at Pt1 and Pt2 with measurement, so the known error doesn't cover it.", "Where the asymmetry is near 1, Vzz's sign and axis say little."]}, "run_times": {"this_property": ["r²SCAN single point with electric field gradients (6 atoms, 4,500 k-points, spin-polarised): 55 s on 16 vCPUs (Intel Xeon).", "r²SCAN single point with electric field gradients on a coarser k-mesh as a check (6 atoms, 2,112 k-points, spin-polarised): 86 s on 4 vCPUs (Intel Xeon).", "r²SCAN single point (6 atoms, 1,080 k-points, spin-polarised): 1.7 min on 4 vCPUs (AMD EPYC).", "Together these used 27 vCPU-minutes."]}}